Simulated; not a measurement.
{"formula": "RuPt", "space_group": "P4/nmm", "property": "electric field gradients and quadrupole couplings", "method": {"name": "r²SCAN", "program": "dft", "known_error": "These runs use's own PAW data, which differ from the ground state's."}, "notes": ["The gradients are for atoms at rest. Vzz is the tensor's principal value of largest size. A coupling is the size of eQVzz/h, for the isotope's tabulated quadrupole moment Q (Stone, IAEA, INDC(NDS)-0833, 2021).", "Spin–orbit coupling is left out, which can move the gradients at and beside Pt. In our tests it moved some heavy elements' by next to nothing, and Bi's in Bi₂Se₃ by over half.", "We haven't compared a gradient at Pt with measurement, so the known error doesn't cover it."], "caution": "Some of these results are doubtful; see the notes after them.", "values": {"sites": {"Ru": {"Vzz_1e21_V_per_m2": -0.52, "asymmetry": 0.0, "isotope": "101Ru", "quadrupole_coupling_size_MHz": 5.81, "highest_NQR_line_MHz": 1.74}, "Pt": {"Vzz_1e21_V_per_m2": 4.97, "asymmetry": 0.0, "Vzz_axis": "along c"}}}, "structure": {"origin_choice": 2, "cell": {"a": 2.712, "c": 7.823}, "sites": [["Ru", "2c", 0.25, 0.25, 0.1116], ["Pt", "2c", 0.25, 0.25, 0.6347]], "relaxed_in": "r²SCAN", "starting_structure": "a calculated one from the Alexandria database"}, "ground_state": {"method": "r²SCAN", "program": "dft", "energy_above_hull_meV_per_atom": 0, "magnetic_order": "none"}, "notes_on_the_results": {"notes": ["By Löwdin's projections in the DFT code, Pt's d orbitals hold 8.91 electrons, and dxy + dx²−y² − (dxz + dyz)/2 − dz² is −0.02, with z along the axis of Vzz. These counts move charge from anions to cations, so they compare only between sites with like neighbours, and to about 0.03 electron. A positive imbalance makes Vzz more positive, but uneven p orbitals, which aren't counted, often outweigh it.", "The gradient at Pt is what is left of large parts that cancel.", "At Ru, a coarser mesh of k-points may change the gradient by up to a quarter, or by 0.04 × 10²¹ V/m² where it is small."]}, "run_times": {"this_property": ["r²SCAN single point with electric field gradients (4 atoms, 16,820 k-points): 70 s on 4 vCPUs (Intel Xeon).", "r²SCAN single point with electric field gradients on a coarser k-mesh as a check (4 atoms, 6,776 k-points): 44 s on 4 vCPUs (Intel Xeon).", "r²SCAN single point (4 atoms, 3,468 k-points): 14 s on 4 vCPUs (AMD EPYC).", "Together these used 8.5 vCPU-minutes."]}}